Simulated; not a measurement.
{"formula": "LaYBi", "space_group": "I4/mmm", "property": "electric field gradients and quadrupole couplings", "method": {"name": "r²SCAN+rVV10", "program": "dft", "known_error": "In our tests on 74 crystals, none a known magnet or with a U, 83 quadrupole couplings lay typically 10% from the measured ones, but small ones can be far off, and in four salts with nearly degenerate d orbitals Fe's Mössbauer splittings were mostly 1.6 to 3 times too large."}, "notes": ["The gradients are for atoms at rest. Vzz is the tensor's principal value of largest size. A coupling is the size of eQVzz/h, for the isotope's tabulated quadrupole moment Q (Stone, IAEA, INDC(NDS)-0833, 2021, and for Bi arXiv:2503.19488). The gradients are calculated with harder PAW data than usual, which can change the gradients at elements other than Bi by about a tenth.", "Spin–orbit coupling is left out, which can move the gradients at and beside Bi. In our tests it moved some heavy elements' by next to nothing, and Bi's in Bi₂Se₃ by over half.", "The gradients are those of the magnetic state, whose order, uneven filling of the orbitals or slight distortion can give a site a gradient or an asymmetry that the structure's symmetry forbids. Where it makes a site's atoms differ, the largest is given. An NQR line leaves out the hyperfine field of that order, which would split it."], "caution": "Some of these results are doubtful; see the notes after them.", "values": {"sites": {"La": {"Vzz_1e21_V_per_m2": -20.8, "asymmetry": 0.29, "isotope": "139La", "quadrupole_coupling_size_MHz": 104, "highest_NQR_line_MHz": 22.0}, "Y": {"Vzz_1e21_V_per_m2": -3.96, "asymmetry": 0.0}, "Bi": {"Vzz_1e21_V_per_m2": -0.33, "asymmetry": 0.0, "Vzz_axis": "along c (towards a neighbouring Y)", "isotope": "209Bi", "quadrupole_coupling_size_MHz": 3.39, "highest_NQR_line_MHz": 0.565}}}, "structure": {"cell": {"a": 4.51, "c": 17.997}, "sites": [["La", "4c", 0, 0.5, 0], ["Y", "4e", 0, 0, 0.1796], ["Bi", "4e", 0, 0, 0.3544]], "relaxed_in": "r²SCAN+rVV10", "starting_structure": "a calculated one from the Alexandria database"}, "ground_state": {"method": "r²SCAN+rVV10", "program": "dft", "energy_above_hull_meV_per_atom": 34, "magnetic_order": "ferromagnetic"}, "notes_on_the_results": {"notes": ["By Löwdin's projections, Bi's p orbital along the axis of Vzz holds 1.26 electrons, and the two across it 1.28 each on average. These counts move charge from anions to cations, so they compare only between sites with like neighbours, and to about 0.03 electron. In our tests an imbalance of under 0.2 electron followed the gradient poorly.", "At La and Y, a coarser mesh of k-points may change the gradient by up to a quarter, or by 0.04 × 10²¹ V/m² where it is small.", "The remaining notes are on the crystal's structure and ground state.", "Another structure of this formula, one from Alexandria in space group P4/nmm, lies 31 meV per atom below the crystal.", "DFT often gives a metal weak moments that the real one lacks, so this one's may not be real."]}, "run_times": {"this_property": ["r²SCAN+rVV10 single point with electric field gradients, 2 runs (6 atoms, spin-polarised, 800 eV cutoff): 99 s (1,125 k-points) and 2.5 min (2,352 k-points) on 16 vCPUs (AMD EPYC).", "r²SCAN+rVV10 single point (6 atoms, 512 k-points, spin-polarised): 78 s on 4 vCPUs (AMD EPYC).", "Together these used 72 vCPU-minutes."]}}